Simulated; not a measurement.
{"formula": "Zr4IrPd", "space_group": "Cmmm", "property": "plasma frequency and Fermi velocity", "method": {"name": "r²SCAN", "program": "The DFT code and BoltzTraP2 26.3.1", "known_error": "In our tests on 28 metals, its plasma frequencies missed the measured ones by 13% in the median and were mostly too high, most of all in the magnets Fe and FeSn, at 1.7 and 2.6 times the measured."}, "notes": ["BoltzTraP2 interpolated the bands from 754 irreducible k-points. The sums over the Fermi surface are at 300 K, without spin–orbit coupling. The plasma frequency is Drude's, unscreened. All electrons are taken to have one mean free path λ, which isn't calculated. Correlations that make electrons heavier are left out."], "values": {"plasma_frequency_eV": 3.97, "rms_fermi_velocity_1e5_m_per_s": 4.45, "resistivity_times_mean_free_path_1e-16_ohm_m2": 15.1, "lowest_plasma_frequency_eV": 3.78, "highest_plasma_frequency_eV": 4.21, "resistivity_times_mean_free_path_along_best_axis_1e-16_ohm_m2": 14.5, "resistivity_times_mean_free_path_along_worst_axis_1e-16_ohm_m2": 16.2}, "structure": {"cell": {"a": 4.705, "b": 10.66, "c": 4.696}, "sites": [["Zr", "4i", 0, 0.3443, 0], ["Zr", "4j", 0, 0.1537, 0.5], ["Ir", "2a", 0, 0, 0], ["Pd", "2c", 0.5, 0, 0.5]], "relaxed_in": "r²SCAN", "starting_structure": "a calculated one from the Open Quantum Materials Database"}, "ground_state": {"method": "r²SCAN", "program": "dft", "energy_above_hull_meV_per_atom": 31, "magnetic_order": "none"}, "notes_on_the_results": {"notes": ["The plasma frequency is 4.21 eV along a, 3.89 along b and 3.78 along c, with a root mean square of 3.97. On their own k-mesh, these sums have 0.60 states per eV and atom at the Fermi level.", "The resistivity times λ is 14.5 × 10⁻¹⁶ Ω m² along b, 14.8 along a and 16.2 along c, with a harmonic mean of 15.1."]}, "run_times": {"this_property": ["r²SCAN single point with band energies (6 atoms, 420 k-points, bands at 117 k-points): 18 s on 4 vCPUs (AMD EPYC).", "r²SCAN single point with band energies, 4 runs (6 atoms, 420 k-points): from 9 s (bands at 308 k-points) to 11 s (bands at 320 k-points) on 16 vCPUs, summing to 42 s.", "BoltzTraP2, band interpolation and Boltzmann transport, 3 runs (6 atoms, 6 bands): from 4 s (117 irreducible k-points) to 7 s (754 irreducible k-points) on 4 vCPUs (AMD EPYC), summing to 18 s.", "Together these used 14 vCPU-minutes."]}}